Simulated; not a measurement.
{"formula": "Ba2Ir2As2N", "space_group": "P-1", "property": "orbital make-up of the electronic states", "method": {"name": "r²SCAN, with Löwdin's projections of the states", "program": "our DFT code", "known_error": "In our tests on 61 crystals, our DFT code and VASP agreed within 0.05 eV on a centre and 1 point on a share nine times in ten, but another choice of orbitals often changes a share by 10 to 60% of itself, and typically moves a centre by 0.1 eV, or by 0.3 for an early metal's d and 0.7 for a metal's p."}, "notes": ["Our DFT code projects the states on free atoms' orbitals, made orthogonal by Löwdin's method, and our own script averages over energy, so counts and shares are approximate.", "A shell's centre is the mean energy of the middle 80% of its filled states, over all its element's atoms, and its marks are the means around their 10% and 90% points. Its count includes its share of the bonds, so a formally empty shell has one too.", "What a shell has below the lowest energy that is counted, as in the 2s bands of N, O and F, is left out, so its count can be short.", "Energies are from the Fermi level, and states are counted down to −12 eV, or −17 for Ba 5p and As 4s. A shell may have gaps between its marks, so its centre is a mean and needn't be a level. Weight in a distant band can pull a mark far out, and the centre too.", "Densities of states are of both spins, and are converged to about 5%, except beside narrow peaks and in dips. Those at the Fermi level are averaged over about 0.1 eV, so beside a steep edge they take in its tail.", "The rest of the states lies in shells that aren't named, such as most elements' outer s, or in no orbital, as between the atoms. Most metals' empty p shells aren't projected on, so their neighbours' counts and shares take in part of that weight.", "The empty d shell of Ba is projected on for the shares, and not for the counts.", "The d shell of Ba is wide enough to take in part of the neighbours' states, so its weight at the Fermi level can be too high.", "These states are calculated without spin–orbit coupling, which would split Ba 5p and Ir 5d."], "values": {"filled_shells": {"Ba 5p": {"electrons_per_atom": 5.9, "centre_eV": -13.86, "lower_mark_eV": -14.3, "upper_mark_eV": -13.0}, "Ir 5d": {"electrons_per_atom": 7.8, "centre_eV": -3.53, "lower_mark_eV": -6.4, "upper_mark_eV": -1.2}, "As 4s": {"electrons_per_atom": 1.7, "centre_eV": -11.66, "lower_mark_eV": -13.2, "upper_mark_eV": -7.0}, "As 4p": {"electrons_per_atom": 3.9, "centre_eV": -3.79, "lower_mark_eV": -5.7, "upper_mark_eV": -0.9}, "N 2p": {"electrons_per_atom": 4.1, "centre_eV": -5.57, "lower_mark_eV": -7.8, "upper_mark_eV": -1.6}}, "states_at_the_fermi_level_per_eV_per_atom": 0.43, "mean_states_per_eV_per_atom_in_ranges_from_the_fermi_level": {"−1.5 to 0 eV": 0.42, "−0.3 to 0 eV": 0.48, "0 to 0.3 eV": 0.45, "0 to 1.5 eV": 0.54}, "shares_at_the_fermi_level_percent": {"Ir 5d": 40, "As 4p": 22, "Ba 5d": 17, "N 2p": 11, "As 4s": 1, "the rest": 8}, "states_at_the_fermi_level_per_eV_per_atom_of_its_element": {"Ba 5d": 0.26, "Ir 5d": 0.6, "As 4s": 0.02, "As 4p": 0.34, "N 2p": 0.33}}, "structure": {"cell": {"a": 4.2, "b": 6.381, "c": 6.664, "alpha": 101.56, "beta": 107.45, "gamma": 104.16}, "sites": [["Ba", "2i", 0.2598, 0.8079, 0.677], ["Ir", "2i", 0.0463, 0.2744, 0.9327], ["As", "2i", 0.4756, 0.6236, 0.2287], ["N", "1a", 0, 0, 0]], "relaxed_in": "r²SCAN", "starting_structure": "a calculated one from the Alexandria database"}, "ground_state": {"method": "r²SCAN", "program": "our DFT code", "energy_above_hull_meV_per_atom": 74, "magnetic_order": "none"}, "notes_on_the_results": {"notes": ["Within 1.5 eV of the Fermi level the density of states, per eV and atom and averaged over about 0.1 eV, is highest (0.74) at +1.30 eV. Within 1.5 eV of the Fermi level it is lowest (0.27) at −1.45 eV."]}, "run_times": {"this_property": ["Our DFT code, r²SCAN single point with density of states, 2 runs (7 atoms, 324 k-points, 2,057-point k-mesh for the density of states): 45 to 54 s each on 16 vCPUs (AMD EPYC).", "Of these, the runs added for the analysis of the shells (methods run: r²SCAN) used 12 vCPU-minutes.", "Of these, the runs added for the analysis of the Fermi level (methods run: r²SCAN) used 14 vCPU-minutes.", "A calculation may also rest on runs that weren't added for it."]}}